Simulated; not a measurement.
{"what": "Modifying a surface, as before an etch: added HF, on bare Cu₂O(111)", "coverage": "3 HF molecules in the cell, which is 2.4 per nm², or 3/4 for each (1×1) cell of the unreconstructed face", "series": "The coverage changes, through 1, 3, 6, 9, 12 and 18 in the cell.", "method": "Plane-wave PAW DFT in our DFT code, with a smooth cutoff centred on 570 eV, a Γ-centred 2×2 mesh, a dipole correction, and Gaussian smearing of 0.02 eV, extrapolated to zero. Slabs and gases were relaxed in r²SCAN+rVV10. RPBE, rev-vdW-DF2 and HSE06 are single points on the r²SCAN+rVV10 structures and lattice, and of those only rev-vdW-DF2 has dispersion. The cell keeps the untreated lattice, so a modified layer can be strained. Energies have no zero-point, thermal or spin–orbit terms, and none is a barrier. Each slab's energy had a search for lower electronic states, spin-polarised ones included (a lighter one in HSE06). Each gas is the lowest of a few shapes, in each functional's own lowest spin, which needn't be the measured ground state.", "starting_surface": "Cu₆₄O₃₂, over 124.0 Å². The slab was cut from the bulk crystal, with 4 trilayers, of which the lowest 2 are held. Its back is bare and relaxed. This is the stoichiometric face, whose singly bonded Cu have sunk sideways, 1.6 Å from their sites, and move easily. A face without them may be more stable, and wasn't tried.", "search": "Basin hopping with short anneals, on the learned potentials PET-MAD-XS and PET-MAD-S (1.6), which have no spin, tried 4,713 structures, with the added atoms on the surface, in its bonds and beneath it. From the lowest, 400 more were tried on another learned potential. The lowest structures with other added elements were also tried here, first on a learned potential. The surface's own atoms could move, but none was added or lost. A structure didn't count if a molecule had come off (but for a hydride that hydrogen bonds hold), if two like added atoms had bonded, if one lay among the held atoms, or if it stood over 6 Å above the starting top. DFT calculated 21 of them and relaxed 15, with PET-MAD-S choosing the optimiser's steps. DFT ranked them without spin, apart from the few that had a search for lower states, and then tried 8 of the others again with spin. The lowest in this cell needn't be the real surface's form, nor one that it can reach.", "known_errors": "This surface's values haven't been checked against measurements. On elemental metals, r²SCAN+rVV10 overbound 14 measured adatoms by a mean 12% of their bonds (0.41 eV), and RPBE erred by 5%. Against nine measured enthalpies of reactions among main-group gases, the bare electronic energies were off by a mean 2% (0.16 eV) in r²SCAN+rVV10, 8% in RPBE, 5% in rev-vdW-DF2 and 2% in HSE06. Against four of tungsten's fluorides, which also lack spin–orbit coupling, r²SCAN+rVV10 overbound by a mean 7% (0.9 eV). Removal energies haven't been checked against measurements, and aren't etch rates. They can jump by several eV between coverages, with how well the hole heals. Of about 1,600 whose remaining atoms another calculation also reached, a fifth were over 10% lower with the rest in its lowest known form. RPBE's removal energies can be far below the others'. In one test each on Si, TiN and HfO₂, relaxing the slabs in RPBE at its own volume raised them by 1, 5 and 19% (up to 0.65 eV), which closed under a fifth of that difference. A second search, twice as hard and from another seed, ended over 0.05 eV a cell above or below the first in 3 of 78 plain overlayers, and in 33 of 76 rebuilt layers. Those 33 differed by a median 3% of the mean reaction energy (0.04 eV), and four by over 10%. On the same structures and one k-point, VASP differed from our DFT code by a mean 0.7% in both 173 reaction energies (0.01 eV) and 100 removal energies (0.03 eV). Lower structures can still have been missed. A rebuilt layer's shift of levels depends on the structure that its search ended in, which all the methods share. In 76 such layers a second search moved it by a mean 22% (0.24 eV) in r²SCAN+rVV10, and by up to 2 eV, with a change of sign. It moved 78 plain overlayers' shifts by a mean 4%, and seven of those by 0.05 to 0.5 eV. ", "doubts": ["Some of these results are doubtful; see the notes after them."], "lowest_structure_in_r²SCAN+rVV10": "Back bonds broken in the cell: 13. Added atoms that lie beneath a neighbour, other than H on N, O or a halogen: 0. Atoms other than H, N, O, S and halogens that lie over 1.2 Å from the starting places that they best match: 5 Cu (up to 2.4 Å; 1 lifted by over 1.5 Å, and at most 1.6). Still whole: 0 of the 3 HF. New bonds among the surface's own atoms: 18 Cu–Cu and 2 Cu–O. These changes count from a shifted, turned or mirrored copy of the starting surface, which is nearer to this structure. Formed, and still on the surface: 1 H₂O (1 bonded to an atom of the surface).", "reaction_energies_eV (negative is downhill)": [{"reaction": "HF(g) → HF(surface, split or whole)", "mean_from_the_starting_surface": {"r²SCAN+rVV10": -1.15, "RPBE": -0.78, "rev-vdW-DF2": -0.98, "HSE06": -0.8}, "methods_on_its_sign": "they agree", "mean_from_1_to_3_in_the_cell": {"r²SCAN+rVV10": -1.09, "RPBE": -0.6, "rev-vdW-DF2": -0.89, "HSE06": -0.95}}], "taking_off_an_atom": {"about": "The energy to take one atom of the surface into the gas, alone or with ligands from within 5 Å. PET-MAD-S ranked up to 12 unlike atoms that have enough within that reach, mostly with only their own and the nearest others, and DFT relaxed what the easiest of those left behind. That had no further search, so each value is an upper bound on its reaction's energy in this cell. A lone atom was taken from a modified site. Bonds and moves are net changes, since a like atom can drop into the hole. Only these products were tried.", "from_this_surface": [{"leaves_as": "CuF(g)", "its_unpaired_electrons_in_r²SCAN+rVV10": 0, "energy_eV": {"r²SCAN+rVV10": 3.52, "RPBE": 2.08, "rev-vdW-DF2": 2.91, "HSE06": 2.58}, "methods_on_the_sign": "they agree", "bonds_cut": {"Cu–O": 1, "Cu–Cu": 4}, "its_ligands": "It had 1 of its 1 ligand already.", "atoms_tried": 12, "largest_move_of_the_rest_Å": 0.23, "doubts": ["Some of these results are doubtful; see the notes after them."], "notes_on_the_results": {"doubts": ["It has little or no gap in r²SCAN+rVV10, and the mesh was chosen for a slab with one."]}}, {"leaves_as": "H₂O(g)", "its_unpaired_electrons_in_r²SCAN+rVV10": 0, "energy_eV": {"r²SCAN+rVV10": 1.49, "RPBE": 0.74, "rev-vdW-DF2": 1.3, "HSE06": 1.64}, "methods_on_the_sign": "they agree", "bonds_cut": {"Cu–O": 4, "O–H": 2}, "net_bonds_gained_by_the_rest": {"Cu–Cu": 1, "Cu–F": 1, "Cu–O": 1}, "its_ligands": "It had none of its 2 ligands, and took 2 from other atoms.", "atoms_tried": 5, "largest_move_of_the_rest_Å": 1.94, "doubts": ["Some of these results are doubtful; see the notes after them."], "notes_on_the_results": {"doubts": ["It has little or no gap in r²SCAN+rVV10, and the mesh was chosen for a slab with one."]}}]}, "the_modified_layer": {"about": "All in r²SCAN+rVV10, as means over each group. For the surface's own atoms, two numbers are the values before and after the modification. Bonds are judged by distance. A back bond joins two of the starting surface's atoms, other than H and terminal groups, and counts as broken once it's 25% longer or another atom has gone into it. ICOHP (more negative for a stronger covalent bond, and not a bond energy) and the bond order ICOBI come from our DFT code's own, still provisional projection, and compare only between bonds of the same elements. Bader's charges are left out where their basins are in doubt. Löwdin's depend on the projection, and show only trends.", "added_atoms": [{"atoms": "2 F, bonded to 1 Cu", "height_over_those_Å": 1.08, "Bader_charge_e": -0.73, "Löwdin_charge_e": -0.65, "F–Cu": {"length_Å": 1.81, "range_Å": [1.78, 1.84], "ICOHP_eV": -2.6, "ICOBI": 0.32}}, {"atoms": "1 F, bonded to 2 Cu", "height_over_those_Å": 0.96, "Bader_charge_e": -0.7, "Löwdin_charge_e": -0.63, "F–Cu": {"length_Å": 1.87, "ICOHP_eV": -2.14, "ICOBI": 0.25}}, {"atoms": "3 H, bonded to 1 O", "height_over_those_Å": 0.48, "Bader_charge_e": 0.64, "Löwdin_charge_e": 0.43, "H–O": {"length_Å": 0.983, "ICOHP_eV": -8.98, "ICOBI": 0.73}}], "lowest_and_highest_added_atom_over_the_starting_top_Å": [0.84, 1.47], "mean_distance_to_the_nearest_like_added_atom_Å": {"F": 4.16, "H": 2.98}, "the_surface's_atoms": [{"atoms": "2 Cu, bonded to 1 F of the added atoms", "rise_Å": 0.47, "Bader_charge_e": [0.32, 0.64], "change_of_Löwdin_charge_e": 0.22, "size_of_the_Hirshfeld_moment_μB": [0, 0.08], "back_bonds_an_atom": {"before": 5.0, "kept": 3.0, "broken": 2.0, "new": {"Cu": 2.0}}, "kept_back_bonds": {"to": "Cu, O", "length_Å": [2.348, 2.535], "ICOHP_eV": [-1.31, -1.18], "ICOBI": [0.207, 0.156]}}, {"atoms": "1 lifted Cu, bonded to 2 F of the added atoms", "rise_Å": 1.61, "Bader_charge_e": [0.65, 0.75], "change_of_Löwdin_charge_e": 0.08, "size_of_the_Hirshfeld_moment_μB": [0, 0.27], "back_bonds_an_atom": {"before": 4.0, "kept": 1.0, "broken": 3.0, "new": {"Cu": 1.0}}, "kept_back_bonds": {"to": "Cu", "length_Å": [2.374, 2.462], "ICOHP_eV": [-1.34, -0.87], "ICOBI": [0.262, 0.167]}}, {"atoms": "1 O, bonded to 1 H of the added atoms", "rise_Å": -0.09, "Bader_charge_e": [-1.08, -1.2], "change_of_Löwdin_charge_e": 0.14, "back_bonds_an_atom": {"before": 3.0, "kept": 3.0}, "kept_back_bonds": {"to": "Cu", "length_Å": [1.8, 1.881], "ICOHP_eV": [-3.27, -2.43], "ICOBI": [0.431, 0.284]}}, {"atoms": "1 O, bonded to 2 H of the added atoms", "rise_Å": 1.11, "Bader_charge_e": [-1.08, -1.21], "change_of_Löwdin_charge_e": 0.3, "back_bonds_an_atom": {"before": 3.0, "kept": 0.0, "broken": 3.0, "new": {"Cu": 1.0}}}], "broken_back_bonds_in_the_cell": 13, "the_cell's_net_and_summed_absolute_moments_μB": {"after": [2.0, 2.0]}}, "levels_eV": {"about": "The edges are the highest filled and lowest empty levels on the mesh, from the vacuum over the top face. The whole slab's are often states of its untreated back, so the upper half's take only levels with a third or more of their weight above about the starting slab's middle, and can jump by 1 eV or more as a level crosses that share. They are a thin slab's, which may be surface states, and aren't the bulk's ionisation energy or electron affinity.", "edges": {"r²SCAN+rVV10": {"before": {"whole_slab": [-5.18, -4.31], "upper_half": [-5.18, -4.31]}, "after": "little or no gap, with the Fermi level at -5.17"}, "HSE06": {"before": {"whole_slab": [-5.82, -3.77], "upper_half": [-5.82, -3.77]}, "after": {"whole_slab": [-5.78, -5.24], "upper_half": [-5.78, -5.24]}}}, "rise_of_the_vacuum_level_over_the_held_atoms'_potential": {"r²SCAN+rVV10": 0.11, "RPBE": 0.18, "rev-vdW-DF2": 0.16, "HSE06": 0.2}}, "other_structures": {"others_that_r²SCAN+rVV10_relaxed_to_within_0.01_to_0.2_eV_a_cell": 7, "some_with_other_sites_or_bonds (which needn't be the next lowest)": [{"r²SCAN+rVV10_energy_above_this_one_eV_a_cell": 0.02, "added_atoms": "3 H bonded to 1 O; 2 F bonded to 1 Cu; 1 F bonded to 2 Cu. Broken bonds of the surface's own: 13. New ones: 19."}, {"r²SCAN+rVV10_energy_above_this_one_eV_a_cell": 0.05, "added_atoms": "3 H bonded to 1 O; 2 F bonded to 1 Cu; 1 F bonded to 2 Cu. Broken bonds of the surface's own: 10. New ones: 17."}, {"r²SCAN+rVV10_energy_above_this_one_eV_a_cell": 0.13, "added_atoms": "3 H bonded to 1 O; 2 F bonded to 1 Cu; 1 F bonded to 2 Cu. Broken bonds of the surface's own: 13. New ones: 15."}]}, "structure": {"about": "Relaxed in r²SCAN+rVV10, in Cartesian Å, and without its 48 deepest atoms.", "cell": [[11.965, 0.0, 0.0], [-5.982, 10.362, 0.0], [0.0, 0.0, 28.0]], "added": ["F -0.05 4.96 12.05", "H 1.33 5.54 11.94", "H 2.32 6.80 11.94", "F -0.20 1.32 11.69", "F 4.78 0.03 11.49", "H -3.10 9.18 11.41"], "others": ["O 2.26 5.87 11.69", "Cu -0.18 3.20 11.56", "O -3.33 9.04 10.48", "O 2.52 9.06 10.42", "O 5.76 3.84 10.27", "Cu -0.21 0.84 9.89", "Cu 7.08 8.26 9.88", "Cu 2.47 5.66 9.82", "Cu 5.35 0.26 9.81", "Cu 8.70 0.37 9.80", "Cu 3.98 8.24 9.77", "Cu 2.67 0.43 9.74", "Cu 1.11 8.16 9.74", "Cu 4.27 3.03 9.72", "Cu 5.63 5.53 9.70", "Cu -1.83 8.18 9.69", "Cu 7.23 3.01 9.68", "Cu -0.25 5.18 9.60", "O 8.86 2.18 9.51", "O -0.37 7.09 9.49", "O 5.56 7.35 9.49", "O 2.63 2.25 9.48", "Cu -1.44 3.10 9.45", "Cu 0.97 3.17 9.41", "O 8.73 5.59 8.28", "O 11.74 0.38 8.10", "O 5.73 0.42 8.02", "O 2.71 5.52 8.00", "Cu 8.79 2.10 7.67", "Cu -0.28 7.19 7.66", "Cu 5.71 7.32 7.66", "Cu 2.76 2.15 7.66", "Cu 7.29 4.74 7.54", "Cu -3.22 7.26 7.53", "Cu -1.79 4.75 7.53", "Cu -4.70 9.85 7.48", "Cu 4.23 9.88 7.47", "Cu 5.79 2.19 7.47", "Cu 4.29 4.71 7.45", "Cu 1.27 9.91 7.43", "Cu -1.76 9.86 7.43", "Cu 2.73 7.30 7.42", "Cu 1.14 4.70 7.40", "Cu -0.27 2.12 7.38", "O -3.25 8.96 6.76", "O 5.81 3.91 6.74", "O 2.74 9.03 6.74", "O -0.37 3.85 6.68"]}, "notes_on_the_results": {"doubts": ["It has little or no gap in r²SCAN+rVV10, and the mesh was chosen for a slab with one."]}, "run_times": ["r²SCAN+rVV10 relaxation of the starting surface in our DFT code, with other functionals' single points (96 atoms): 4,288 s on 16 vCPUs (Intel Xeon).", "r²SCAN+rVV10 relaxations of a gas in our DFT code, with other functionals' single points, 3 runs (2 to 3 atoms): 533 to 1,851 s each on 8 vCPUs (AMD EPYC, Intel Xeon).", "r²SCAN+rVV10 relaxations with the treatment undone, in our DFT code (96 atoms): 680 s on 16 vCPUs (AMD EPYC 9755).", "HSE06 single points in our DFT code, from r²SCAN+rVV10's states (96 atoms): 1,711 s on 32 vCPUs (AMD EPYC).", "basin hopping on the learned potentials PET-MAD-XS and PET-MAD-S (1.6), 2 runs (102 atoms): 1,166 to 1,183 s each on 16 vCPUs (Intel Xeon).", "random changes to structures, with no calculation, 2 runs: 6 to 8 s each on 4 vCPUs (AMD EPYC, Intel Xeon).", "relaxations with a learned potential, and not DFT, 3 runs (102 atoms): 2 to 43 s each on one shared H100.", "r²SCAN+rVV10 relaxations of a coverage's candidates in our DFT code, with other functionals' single points (102 atoms): 15,247 s on 32 vCPUs (Intel Xeon 6975P-C).", "r²SCAN+rVV10 relaxations of a coverage's candidates in our DFT code, with other functionals' single points, 2 runs (102 atoms): 2,925 to 10,316 s each on 16 vCPUs (AMD EPYC 9755, Intel Xeon 6975P-C).", "r²SCAN+rVV10 relaxations of the surfaces that products leave behind, in our DFT code, with other functionals' single points (100 atoms): 17,049 s on 16 vCPUs (AMD EPYC).", "HSE06 single points in our DFT code, from r²SCAN+rVV10's states (99 atoms): 246 s on one H100."]}